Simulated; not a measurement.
{"formula": "SrLa3Mn4O12", "space_group": "Im-3m", "property": "optical response and colour of a metal", "method": {"name": "r²SCAN+U (U = 1.7 eV on Mn)", "program": "dft", "known_error": "In our tests on 21 metals, its reflectance near 633 nm missed the measured one by 4 percentage points in the median, but by 19 to 28 in copper, TiN and AuAl₂, and in an earlier test by 38 in VN."}, "notes": ["The spectrum is that of independent particles, without local fields or spin–orbit coupling. The free electrons' damping isn't calculated, but taken as 0.1 eV. The transitions between bands are smeared by 0.1 eV, and their lifetimes, which would smooth peaks and dips, are left out.", "A reflectance is a flat surface's at normal incidence, and the colour is that of its mirror reflection in daylight. They and ε are means over polarisations. The film is free-standing and has that mean ε, and the sunlight is AM1.5G. The sphere is far smaller than the wavelength, and a value for a range is a mean over photon energy. The dip is the lowest clear local minimum from 390 to 750 nm, and its place is only rough.", "These are the figures of the magnetic order that is given, and can change much with that order. The plasma energy and colour can be far off if the moments are false. r²SCAN+U misplaces the f levels of La, so the transitions from or to them are unreliable.", "The lowest plasmon is taken as the first energy at which ε₁ rises through zero with an ε₂ under 2, or under 5 if that zero is sharp. The strongest peak of energy loss can lie far higher. Over 8 eV ε₁ often grazes zero, so the plasmon can be many eV wide, and another zero could have counted. Its energy hasn't been tested against measurement.", "The remaining notes are on the crystal's structure and ground state.", "r²SCAN+U can choose the wrong magnetic order, or give one to a crystal that really has none."], "caution": "The crystal's structure or ground state is in some doubt; see the notes after the results.", "values": {"unscreened_plasma_energy_of_free_electrons_eV": 3.45, "lowest_plasmon_eV": 10.79, "interband_onset_eV": null, "reflectance_percent": {"450 nm": 5, "550 nm": 18, "633 nm": 23, "650 nm": 24}, "permittivity_at_633_nm": {"ε1": 0.46, "ε2": 3.5}, "dip_in_reflectance": {"wavelength_nm": 480, "reflectance_percent": 4}, "interband_ε2": {"0.5 eV": 2.8, "0.75 eV": 2.6, "1 eV": 2.7, "1.25 eV": 3.1, "1.5 eV": 3.9, "2 eV": 3.2, "3 eV": 0.46, "5 eV": 3.3}, "colour_CIELAB": {"L*": 47, "a*": 7, "b*": 34, "C*": 35}, "sunlight_absorbed_by_an_opaque_piece_percent": 68, "daylight_through_a_10_nm_film_percent": 78, "absorption_of_a_small_sphere_in_water_um2_per_um3": {"400 to 700 nm": 16, "700 to 1350 nm": 23}, "mean_interband_ε2_from_800_to_2500_nm": 2.9}, "structure": {"cell": {"a": 7.768}, "sites": [["Sr", "2a", 0, 0, 0], ["La", "6b", 0, 0.5, 0.5], ["Mn", "8c", 0.25, 0.25, 0.25], ["O", "24h", 0, 0.2537, 0.2537]], "relaxed_in": "r²SCAN+U (U = 1.7 eV on Mn)", "starting_structure": "a calculated one from the Alexandria database"}, "ground_state": {"method": "r²SCAN+U", "program": "dft", "energy_above_hull_meV_per_atom": 16, "magnetic_order": "ferromagnetic"}, "notes_on_the_results": {"notes": ["The mean ε₁ first rises through zero at 1.39 eV, but with an ε₂ of 3.9 that is too damped to count as a plasmon. With such a loss a zero counts only if its width is under a fifth of its energy, and this one's width is 1.13 eV. The lowest zero that is sharp, or has little loss, is the plasmon at 10.79 eV.", "Up to 8 eV, the mean ε₂ of the transitions between bands has local peaks of 4.2 at 1.6 eV, 0.77 at 3.5 eV and 6.4 at 5.7 eV. It is already over 1 at 0.3 eV, the lowest energy that is looked at, so no onset is given. But it falls under 1 higher up. Counting only energies below 5 eV, it stays there longest from 2.50 eV, and that stretch ends at 4.51 eV. A clear window, in which it stays under 1 just above the plasmon, is looked for only where the plasmon lies under 5 eV.", "Between 0.5 and 5 eV, a small sphere of it in water absorbs with its most prominent peak at 1.12 eV, where its cross-section for each volume is 32 μm² per μm³ and ε is −3.1 + 3.7i. The sphere's plasmon needs ε₁ near −3.5 and a small ε₂.", "The remaining notes are on the crystal's structure and ground state.", "The crystal lies 16 meV per atom above another structure of this formula, one from the Materials Project in space group R-3c.", "The Mn ions lie on a symmetry axis and, by a rough count from the net moment, may have their d level partly filled, and no run started from a Jahn–Teller distortion that alternates from ion to ion. So r²SCAN+U could have missed a gap that needs such a distortion, or an order of the orbitals or charges.", "The crystal comes out as a metal with its U, which suits insulators: a U favours moments, and an order of charges or orbitals that would open a gap can be missed."]}, "run_times": {"this_property": ["r²SCAN+U single point with independent-particle optics (20 atoms, 8×8×8 k-mesh, 234 bands, k·p interpolation between the k-points, spin-polarised): 49 s on 16 vCPUs (AMD EPYC)."]}}